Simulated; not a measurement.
{"formula": "AgSbS2", "space_group": "C2/c", "property": "lattice thermal conductivity", "of": {"temperature_K": 300}, "method": {"name": "the phonons' Boltzmann equation with three-phonon, four-phonon and isotope scattering, and wave-like tunnelling between branches, on forces from r²SCAN", "program": "The DFT code, phono3py 4.13 and FourPhonon 1.3, with our own scripts for the force constants", "known_error": "In our test of r²SCAN near 300 K on 44 crystals that are bonded in three dimensions, it lay typically 13% above single crystals' measured values and 50% above polycrystals', and one in ten was off by a factor of 2."}, "notes": ["The conductivity is a mean over directions, for the perfect lattice as it is at 0 K, whether or not that survives to this temperature.", "The force constants were fitted to the forces in 86 randomly displaced supercells, with Born charges found by perturbation theory with r²SCAN.", "The strongest bonds set the cubic forces' share, which says little of a loosely held atom.", "The carriers' medians are weighted by the heat that each mode carries, and that of the free path needn't be the product of the other two. These medians follow whichever modes still carry the heat, so more scattering can raise them.", "Branches are counted from the lowest at each wavevector.", "The phonons' mesh has 550 wavevectors, and a listed mode's share of the heat is that of all its equivalent wavevectors together. The modes nearest Γ also stand for the longer waves that the mesh misses, so their shares, and those of the lowest frequencies, depend on the mesh. The four-phonon rates are sampled at random, so the lifetime and share of a mode that is scattered mostly that way can be far off.", "Tunnelling between branches is in the conductivity, and is left out of the shares of the heat and of the medians.", "The grains' walls are taken to scatter every phonon. The values by axis within one grain have the bulk crystal's tunnelling.", "An element's sites are numbered in the order in which the structure lists them.", "Wavevectors q are in the reciprocal axes of the conventional cell.", "The values leave out spin–orbit coupling.", "The remaining notes are on the crystal's structure and ground state.", "r²SCAN puts Cu's and Ag's filled d levels too high, so such a compound's gap is typically 0.6 to 1.1 eV too narrow, and can close."], "caution": "The crystal's structure or ground state is in some doubt; see the notes after the results.", "values": {"conductivity_W_per_m_K": 0.74, "conductivity_by_axis_W_per_m_K": {"a": 0.88, "b": 0.58, "c": 0.82}, "principal_conductivities_W_per_m_K": [0.56, 0.58, 1.1], "isotopically_pure_conductivity_W_per_m_K": 0.74, "conductivity_in_100_nm_grains_W_per_m_K": 0.59, "conductivity_by_axis_within_one_100_nm_grain_W_per_m_K": {"a": 0.69, "b": 0.47, "c": 0.68}, "frequency_below_which_heat_is_carried_in_100_nm_grains_cm-1": {"50%": 26, "90%": 103}, "percent_of_heat_by_the_lowest_three_branches_in_100_nm_grains": 58, "lattice_thermal_diffusivity_mm2_per_s": 0.46, "isochoric_heat_capacity_MJ_per_m3_K": 1.6, "heat_carriers": {"median_free_path_nm": 22, "median_speed_km_per_s": 1.3, "median_lifetime_ps": 13, "percent_of_heat_capacity_that_carries_half_the_heat": 0.54}, "frequency_below_which_heat_is_carried_cm-1": {"50%": 22, "90%": 82}, "percent_of_heat_by_frequency_cm-1": {"0 to 20": 45, "20 to 40": 32, "40 to 60": 8, "60 to 80": 4, "80 to 100": 2, "100 to 120": 2, "120 to 140": 0, "140 to 160": 0, "160 to 180": 1, "180 to 200": 1, "over 200": 4}, "percent_of_heat_by_branch": {"1": 21, "2": 26, "3": 20, "4": 5, "5": 4, "6": 2, "7 to 48": 22}, "modes_that_carry_the_most_heat": [{"branch": 3, "at": "q = (1/5, 0, 0)", "equivalent_wavevectors": 2, "frequency_cm-1": 16, "speed_km_per_s": 3.1, "lifetime_ps": 42, "percent_of_heat": 4.3}, {"branch": 3, "at": "q = (1/5, 1/11, 0)", "equivalent_wavevectors": 4, "frequency_cm-1": 24, "speed_km_per_s": 2.7, "lifetime_ps": 18, "percent_of_heat": 2.8}, {"branch": 2, "at": "q = (1/5, 0, 0)", "equivalent_wavevectors": 2, "frequency_cm-1": 9, "speed_km_per_s": 1.7, "lifetime_ps": 83, "percent_of_heat": 2.6}, {"branch": 3, "at": "q = (0, 1/11, 0)", "equivalent_wavevectors": 2, "frequency_cm-1": 15, "speed_km_per_s": 2.2, "lifetime_ps": 35, "percent_of_heat": 2.4}, {"branch": 3, "at": "q = (0, 0, 1/5)", "equivalent_wavevectors": 2, "frequency_cm-1": 16, "speed_km_per_s": 3.0, "lifetime_ps": 26, "percent_of_heat": 2.4}, {"branch": 2, "at": "q = (0, 1/11, 1/5)", "equivalent_wavevectors": 4, "frequency_cm-1": 13, "speed_km_per_s": 1.6, "lifetime_ps": 37, "percent_of_heat": 2.0}, {"branch": 4, "at": "q = (1/5, 1/11, −1/5)", "equivalent_wavevectors": 4, "frequency_cm-1": 29, "speed_km_per_s": 2.8, "lifetime_ps": 12, "percent_of_heat": 2.0}, {"branch": 2, "at": "q = (0, 1/11, 0)", "equivalent_wavevectors": 2, "frequency_cm-1": 11, "speed_km_per_s": 1.6, "lifetime_ps": 45, "percent_of_heat": 1.8}], "heat_capacity_weighted_anharmonic_linewidth_percent_of_frequency": 3.7, "cubic_forces_at_classical_thermal_displacements_percent_of_harmonic": 22, "four_phonon_percent_of_heat_carrying_phonons_scattering": 19, "tunnelling_percent_of_conductivity": 21}, "measured": ["Measured on AgSbS2 (alloy, Fm-3m): thermal conductivity 0.4 W/(m K) (300 K).", "Measured on AgSbS2 (phase not stated): thermal conductivity 0.5 W/(m K) (298 K)."], "structure": {"cell": {"a": 12.796, "b": 4.627, "c": 13.274, "beta": 98.65}, "sites": [["Ag", "4a", 0, 0, 0], ["Ag", "4e", 0, 0.4918, 0.25], ["Sb", "8f", 0.2451, 0.0244, 0.8722], ["S", "8f", 0.1087, 0.3075, 0.4142], ["S", "8f", 0.1439, 0.1522, 0.699]], "relaxed_in": "r²SCAN", "starting_structure": "a measured one from the Crystallography Open Database"}, "ground_state": {"method": "r²SCAN", "program": "dft", "energy_above_hull_meV_per_atom": 0, "magnetic_order": "none"}, "notes_on_the_results": {"notes": ["The direction of the lowest principal value lies 37° from the normal to a and b.", "The conductivity would be 24% higher without four-phonon scattering, and unchanged in the relaxation-time approximation.", "Our own correction for the longest sound waves, which phono3py's mesh samples poorly, gives 12% of the conductivity.", "Tunnelling isn't calculated again for the mean values without four-phonon scattering, with one isotope of each element and in grains, but is held at 0.15 W/(m K).", "By the fitted force constants, the lowest optical mode at Γ is 29 cm⁻¹, moving the atoms mostly along b, with 56% of its kinetic energy on Ag (56% on Ag2), 29% on Sb and 15% on S (10% on S2); and the lowest mode of the waves that double the cell, at q = (0, 0, 1/2), is 16 cm⁻¹, with 41% of its kinetic energy on Sb, 35% on Ag (20% on Ag2 and 16% on Ag1) and 23% on S (12% on S2 and 11% on S1). Under 40 cm⁻¹ the fit can be off by tens of cm⁻¹, and can hide a weak instability.", "A separate calculation of its harmonic spectrum, by frozen waves, found no imaginary mode at its own wavevectors.", "The remaining notes are on the crystal's structure and ground state.", "Learned potentials relaxed some other structures of this formula and put them higher, and DFT didn't calculate them, so one may still be lower."]}, "run_times": {"this_property": ["Drawing of randomly displaced supercells: 2 s on 4 vCPUs (Intel Xeon).", "r²SCAN single point, 88 runs: from 13 s (48 atoms, 2×2×2 k-mesh) to 51 s (80 atoms, 8 k-points) on 16 vCPUs (AMD EPYC), summing to 36 min.", "r²SCAN single point, 2 runs (48 atoms, 4 k-points): 15 to 20 s each on 4 vCPUs (AMD EPYC).", "r²SCAN DFPT permittivity and Born charges with their ground state (16 atoms, 40 k-points, further k-points of its own for the field's response): 42 s on 16 vCPUs (AMD EPYC).", "phono3py and FourPhonon, phonon Boltzmann transport with three-phonon scattering and randomly sampled four-phonon processes, after a fit of force constants to given forces (16 atoms, 550 three-phonon q-points): 5.8 min on 16 vCPUs (AMD EPYC).", "Together these used 11 vCPU-hours."]}}